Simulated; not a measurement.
{"formula": "Cr2Mn4Zn3C3", "space_group": "C2/c", "property": "plasma frequency and Fermi velocity", "method": {"name": "r²SCAN", "program": "The DFT code and BoltzTraP2 26.3.1", "known_error": "In our tests on 28 metals, its plasma frequencies missed the measured ones by 13% in the median and were mostly too high, most of all in the magnets Fe and FeSn, at 1.7 and 2.6 times the measured."}, "notes": ["BoltzTraP2 interpolated the bands from 580 irreducible k-points. The sums over the Fermi surface are at 300 K, without spin–orbit coupling. The plasma frequency is Drude's, unscreened. All electrons are taken to have one mean free path λ, which isn't calculated. Correlations that make electrons heavier are left out.", "These are the figures of the magnetic order that is given, and can change much with that order.", "The remaining notes are on the crystal's structure and ground state.", "r²SCAN puts the magnetic metals Cr, Fe and Co too low in energy beside many of their compounds, so one that has been made can seem unstable, most of all where that element is among its competing phases.", "r²SCAN can give a metal moments that are too large, or that the real one lacks, and can choose the wrong order."], "structure": {"cell": {"a": 8.636, "b": 4.91, "c": 13.219, "beta": 102.49}, "sites": [["Cr", "8f", 0.055, 0.0834, 0.9151], ["Mn", "8f", 0.1124, 0.4188, 0.084], ["Mn", "8f", 0.2191, 0.4165, 0.4106], ["Zn", "4e", 0, 0.5694, 0.25], ["Zn", "8f", 0.1731, 0.0894, 0.2496], ["C", "4c", 0.25, 0.25, 0], ["C", "8f", 0.0838, 0.2485, 0.4997]], "relaxed_in": "r²SCAN", "starting_structure": "a calculated one from the Open Quantum Materials Database"}, "values": {"plasma_frequency_eV": 1.14, "rms_fermi_velocity_1e5_m_per_s": 1.62, "resistivity_times_mean_free_path_1e-16_ohm_m2": 66.3, "lowest_plasma_frequency_eV": 0.77, "highest_plasma_frequency_eV": 1.39, "resistivity_times_mean_free_path_along_best_axis_1e-16_ohm_m2": 47.7, "resistivity_times_mean_free_path_along_worst_axis_1e-16_ohm_m2": 127}, "ground_state": {"method": "r²SCAN", "program": "dft", "energy_above_hull_meV_per_atom": 45, "magnetic_order": "antiferromagnetic"}, "notes_on_the_results": {"notes": ["The plasma frequency is 1.39 eV along b, 1.17 at 25° from the normal to the bc plane and 0.77 at 4° from [10−1], with a root mean square of 1.14. On their own k-mesh, these sums have 0.22 states per eV and atom at the Fermi level.", "The resistivity times λ is 47.7 × 10⁻¹⁶ Ω m² along b, 60.9 at 19° from the normal to the bc plane and 127 at 19° from c, with a harmonic mean of 66.3."]}, "run_times": {"this_property": ["r²SCAN single point with band energies, 6 runs (24 atoms, 363 k-points, spin-polarised): from 2.3 min (bands at 82 k-points) to 5.0 min (bands at 320 k-points) on 16 vCPUs (Intel Xeon), summing to 23 min.", "BoltzTraP2, band interpolation and Boltzmann transport, 3 runs (24 atoms, 18 bands): from 4 s (216 irreducible k-points) to 6 s (580 irreducible k-points) on 4 vCPUs (AMD EPYC), summing to 15 s.", "Together these used 6.3 vCPU-hours."]}}